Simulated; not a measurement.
{"formula": "Nb3Br8", "space_group": "R-3m", "property": "relaxed structure and ground state", "method": {"name": "RPBE", "program": "dft", "in_general": "The crystal is relaxed with density functional theory in a plane-wave PAW code, using RPBE, a GGA functional, with spin. DFT starts from a learned potential's guess (PET-MAD or PET-OMat) where that lies near the starting structure, and from the starting structure too where the guess goes far. A few collinear magnetic orders are tried wherever a moment survives, and the relaxation keeps the starting symmetry unless such an order lowers it. All this is at 0 K, for perfectly ordered crystals, without zero-point energy, spin–orbit coupling, a Hubbard U or long-range dispersion forces."}, "caution": "Some of these results are doubtful; see the notes after them.", "structure": {"cell": {"a": 7.265, "c": 49.174}, "sites": [["Nb", "18h", 0.1338, 0.8662, 0.4143], ["Br", "6c", 0, 0, 0.2235], ["Br", "6c", 0, 0, 0.3738], ["Br", "18h", 0.166, 0.834, 0.9483], ["Br", "18h", 0.1627, 0.8373, 0.5496]], "relaxed_in": "RPBE", "starting_structure": "a measured one from the Crystallography Open Database", "before_relaxation": {"space_group": "R-3m", "cell": {"a": 7.08, "c": 38.975}, "sites": [["Nb", "18h", 0.1357, 0.8643, 0.4159], ["Br", "6c", 0, 0, 0.2152], ["Br", "6c", 0, 0, 0.3648], ["Br", "18h", 0.163, 0.837, 0.9545], ["Br", "18h", 0.1663, 0.8337, 0.5398]]}}, "values": {"volume_Å3_per_atom": 34.05, "density_g_per_cm3": 4.07, "formation_energy_eV_per_atom": -0.897, "band_gap_eV": 0.36, "least_direct_gap_eV": 0.46, "magnetic_order": "antiferromagnetic", "net_spin_moment_μB_per_formula_unit": 0.0, "largest_atomic_spin_moment_μB": 0.19}, "measured": ["Measured at an unlisted temperature: a = 7.080 Å and c = 38.975 Å (Journal of the Less-Common Metals 11, 31, 1966; COD 1539108). The relaxed volume is 32.9% larger. In the measured cell, the relaxed fractional coordinates put the farthest atom 0.38 Å from its measured place."], "notes_on_the_results": {"notes": ["Relaxed Nb₃Br₈: space group R-3m, 22 atoms in the primitive cell, 34.05 Å³ per atom, 4.07 g/cm³", "Neighbours: Nb has 6 Br at 2.60 to 2.89 Å and 2 Nb at 2.92 Å [NbBr₆ octahedron, uneven bonds, angles 78 to 111°]. Br1 has 3 Nb at 2.89 Å. Br2 has 3 Nb at 2.61 Å. Br3 has 2 Nb at 2.74 Å (105° apart). Br4 has 2 Nb at 2.60 Å (68° apart).", "The strongest bonds, judged by their lengths, form layers, and the shortest contact between those is Br–Br at 5.00 Å.", "DFT ends in this structure from a learned potential's guess, which lay near the starting structure.", "Formation energy: −0.897 eV per atom, from bcc Nb (space group Im-3m) and solid Br₂ (space group Cmce).", "Magnetism: undecided, since the lowest states are too close to rank with confidence. One has a net moment of 1.0 μB per formula unit, and the results here are for another, which is antiferromagnetic, with no net moment. Spins are parallel out to 7.26 Å, and opposed in all of the Nb–Nb pairs at 8.00 Å and in all at 8.60 Å. The spins form alternating (001) layers, 8.0 to 8.4 Å apart. The moments within atomic spheres, whose radii are about 0.4 of each atom's shortest bond and so grow with it, are Nb ±0.19 μB.", "This is the lowest state found from 19 collinear starts. On the structure relaxed from parallel spins, rougher runs with fewer k-points give the states these energies in meV per Nb, by the share of Nb–Nb pairs that are opposed: this order (none at 4.35 Å, all at 8.00 Å and all at 8.60 Å), −0.8; none at 4.35 Å, none at 8.00 Å and all at 8.60 Å, −0.7; 2/3 at 4.35 Å, 1/3 at 8.00 Å and all at 8.60 Å, −0.1; none at 4.35 Å, all at 8.00 Å and none at 8.60 Å, −0.1; parallel, 0. With the full k-points, and relaxed only where that promised a gain, this state lies 0.8 meV per Nb below parallel spins. Relaxing this order promised next to no gain, so its structure is the one to which the parallel start relaxed. The gap depends on the order: in RPBE and on the same k-points, the other state, with a net moment of 1.0 μB per formula unit, has a gap that is 0.07 eV narrower. The list leaves out further states, from +0.7 up.", "Band gap (RPBE): 0.36 eV, indirect, from the zone-boundary point k = (0, 0, 1.5) to the zone-boundary point k = (0, 0.5, 1). The least direct gap is 0.46 eV, at a point near k = (0.33, 0.33, 0.5). Here k is in the reciprocal axes of the conventional cell."], "on_the_method": {"caveats": ["Its layers, chains or molecules are all but unbound in this functional, so its volume probably depends on where the relaxation stopped."]}}, "run_times": {"this_calculation": ["RPBE single point, 14 runs (22 atoms): from 6 s (25 k-points, light settings) to 21 s (25 k-points, spin-polarised, light settings) on 4 vCPUs (AMD EPYC), summing to 3.2 min.", "RPBE single point, 10 runs (spin-polarised): from 6 s (44 atoms, 16 k-points, light settings) to 20 s (22 atoms, 25 k-points, light settings) on 16 vCPUs, summing to 2.4 min.", "RPBE relaxation, 4 runs (22 atoms, spin-polarised): from 8 s to 25 s (both of those: 50 k-points, 2 steps) on 16 vCPUs (AMD EPYC), summing to 69 s.", "RPBE single point with band energies, 2 runs (22 atoms, 50 k-points, spin-polarised): 20 s (bands at 27 k-points) and 27 s (bands at 28 k-points) on 16 vCPUs (AMD EPYC).", "Together these used 82 vCPU-minutes."]}}